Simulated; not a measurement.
{"formula": "CsSbSe2", "space_group": "P2_1/c", "property": "the gap in a hybrid made for molecules, with unscreened exchange at long range", "method": {"name": "a long-range corrected hybrid, starting from the crystal as relaxed in r²SCAN+rVV10", "program": "dft", "settings": {"hybrid": "CAM-B3LYP"}, "run_in": "CAM-B3LYP", "as_run": ["The DFT code calculated the crystal as relaxed in r²SCAN+rVV10, with no atom moved, in CAM-B3LYP, which has 19% exact exchange at short range and 65% at long range, with parameters fitted to molecules."], "in_general": "CAM-B3LYP (Yanai et al., 2004) and LC-ωPBE (Vydrov and Scuseria, 2006) lack a crystal's screening. Spin–orbit coupling and zero-point motion are left out. Allowing for those, in our tests CAM-B3LYP's gaps were 1 to 3 eV too wide in semiconductors and main-group oxides, and LC-ωPBE's 4 to 5, reaching 5 and 7 with partly filled d shells. CAM-B3LYP was within about 1 eV in alkali halides and alkaline-earth fluorides. The DFT code gives the levels and the moments. Our own scripts find the band edges, taking levels between the k-mesh's points from a like hybrid of shorter range."}, "notes": ["The DFT code calculated the crystal as relaxed in r²SCAN+rVV10, with no atom moved, in CAM-B3LYP, which has 19% exact exchange at short range and 65% at long range, with parameters fitted to molecules."], "structure": {"cell": {"a": 7.569, "b": 10.193, "c": 7.477, "beta": 102.74}, "sites": [["Cs", "4e", 0.1655, 0.5614, 0.2881], ["Sb", "4e", 0.4096, 0.1692, 0.369], ["Se", "4e", 0.1725, 0.2477, 0.5453], ["Se", "4e", 0.3233, 0.5699, 0.7964]], "relaxed_in": "r²SCAN+rVV10", "starting_structure": "a measured one from the Crystallography Open Database"}, "values": {"band_gap_by_CAM-B3LYP_in_eV": 4.42}, "notes_on_the_results": {"notes": ["Band gap (CAM-B3LYP): 4.42 eV, indirect, from a point near k = (0.01, 0, 0.37) to the zone-boundary point k = (0.5, 0, 0). The least direct gap is 4.64 eV, at the zone-boundary point k = (0.5, 0, 0). r²SCAN+rVV10's own gap is 1.54 eV, and its least direct gap is 1.79 eV. Here k is in the reciprocal axes of the conventional cell."]}, "run_times": {"this_calculation": ["CAM-B3LYP single point (16 atoms, 20 k-points): 2.2 min on 32 vCPUs (AMD EPYC).", "The DFT code, double-range-separated hybrid single point with band energies (16 atoms, 20 k-points, bands at 7 k-points): 5.1 min on 32 vCPUs (Intel Xeon).", "Together these used 3.9 vCPU-hours."]}}